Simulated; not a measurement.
{"material": "amorphous SiO₂/largely crystalline HfO₂ with an oxide layer of 75% Ba and 25% Mg", "family": "dipole layers between amorphous silica and largely crystalline hafnia", "design": {"dopant": "Ba", "codopant": "Mg", "share": 25}, "added_cations_1e14_per_cm2": {"Ba": 5.44, "Mg": 1.81}, "method": "Learned potentials made this structure. NEP89 quenched the two films, and PET-MAD relaxed them, and then, with every mass set to 25 u, melted the middle of the stack at 5000 K, held it at 3200 K for 4.5 ps, cooled it to 1400 K in 9 ps and then to 100 K, and relaxed it. r²SCAN in our DFT code at 500 eV (PAW, Γ point, dipole correction) then relaxed it for up to 12 steps, towards 0.12 eV/Å. Atoms tagged 0 stayed where the potentials put them, and those tagged 2 moved as one body. The undoped stacks' and crystalline oxides' values were calculated beforehand in our DFT code, with the same PAW files. A threshold shift is the vacuum step of a blank, which is the same stack with a layer of HfO₂, less this stack's.", "check_against_measurements": {"summary": "This method missed its check against measured shifts twice. At first, against the stack with no layer, only three of La, Al, Y, Mg and Sc had the right sign, where four were asked. The blank was brought in after that, and Ti, Ta, Sr and three lanthanides were tried, the last with Y standing in for them in the melt. Differences between layers were then 0.32 V off (root mean square), where 0.25 was allowed and predicting no change gives 0.44. Against the blank, ten of the 11 shifts were too negative, and two of the three measured as positive weren't reproduced. The most negative shift was about twice the largest reported for it, and for the four new elements with negative measured shifts, differences were no better than predicting none. So the check supports a large change's direction, and not its size. Most measured doses are unknown, and two values are inferred from abstracts. The other elements, and the gap, thickness and energy, are unchecked.", "properties": {"threshold shift": {"bar": "missed, with differences between layers 0.32 V off, where 0.25 was allowed and predicting no change gives 0.44, and two of three measured positive shifts not reproduced", "least_change_taken_as_resolved": "0.75 V"}}}, "limits": "There is no silicon channel, gate metal or fixed charge, and the layer was put at the interface by hand. The potentials have no explicit long-range electrostatics. PET-MAD's energies favour large dipoles more than r²SCAN's do, so it probably exaggerates differences between layers. The slab's free faces can set its gap. The melt's height is fixed by an assumed volume for each oxide, which the added thickness mostly repeats.", "zero_of_the_shifts": "The blank only adds HfO₂ to HfO₂, which should shift nothing, yet its vacuum step lies 0.26 ± 0.05 V from that of the stack with no layer, for an unknown cause. So the zero of these shifts is unsure by about that much, and those from the blank were mostly more negative than the measured ones.", "cells": 126, "threshold_shift_V": {"mean": -1.314, "standard_error": 0.082}, "added_thickness_angstrom": {"mean": 2.721, "standard_error": 0.024}, "slab_gap_r2SCAN_plus_HSE06_opening_eV": {"mean": 4.614, "standard_error": 0.048}, "energy_per_cation_from_crystalline_oxide_eV": {"mean": -1.137, "standard_error": 0.029}, "single_cells_shifts_V": [-2.52, -2.17, -0.07, -1.97, -1.68, -0.91, 0.01, -1.11, -2.07, -1.28, -2.17, -0.5, -1.93, -1.63, -1.22, -1.22, -2.22, -2.34, -0.03, -0.38, -0.98, -2.07, 1.51, -2.06, -0.53, -1.39, -3.36, -1.74, -1.82, -1.93, -1.37, -1.68, -3.22, -0.89, -1.34, -1.39, -2.22, -2.27, -2.02, -1.96, -2.17, -1.77, -0.88, -1.43, -1.89, -1.01, 0.82, -0.39, -1.17, -2.25, -0.98, -1.62, -1.31, -0.35, -1.84, -2.7, -1.22, -2.27, -3.34, -0.97, -0.72, -1.49, -3.67, -1.32, -0.8, -0.85, -1.76, -1.52, -0.29, -2.37, -0.46, 0.33, -1.98, -1.41, -2.14, -0.96, -0.05, -0.27, -1.41, -0.67, 0.62, -0.32, -2.17, -0.57, -1.56, -0.51, -3.0, -2.49, -0.18, -0.7, 0.27, -0.93, -0.19, -0.92, -2.49, -0.3, -1.92, -1.78, 0.0, -1.73, -0.16, -0.72, -0.97, -1.5, -0.86, -0.97, -2.81, -2.12, -1.31, -1.11, -0.98, -1.72, -0.34, -0.86, -1.74, -2.18, -1.22, -0.72, 0.82, -1.99, -0.17, -1.66, -1.66, -2.89, -0.6, -1.67], "report": "Means over 126 cells, each ± its standard error. Of its oxygens, 55% also bind Si and 53% Hf. Its depths have a standard deviation of 2.1 Å.\nMg: effective coordination number 4.1, with Mg–O bonds of 2.00 Å. Of its oxygens, 48% also bind Si and 56% Hf. Its depths have a standard deviation of 2.5 Å.\nAgainst the stack with no layer, Si–O–Si bridges change by −1.3 ± 0.2 a cell, and oxygens on just one Si by +2.8 ± 0.3. Against the blank, whose HfO₂ itself opens about two bridges, they change by +0.7 ± 0.2 and −1.2 ± 0.3.\nThickness added to the stack with no layer: +2.72 ± 0.02 Å. The melt was held 2.74 Å taller, by an assumed 37.8 Å³ for each added cation with its oxygen, so this thickness mostly repeats an input.\nGap of the whole slab: 4.61 ± 0.05 eV, against 5.10 in the blank. It is r²SCAN's mean of 3.65 eV, plus the 0.97 eV that HSE06 adds in 4 of the cells.\nIn r²SCAN the highest filled state lies 94% on O, with 26% in the two unmelted outer layers. In r²SCAN the lowest empty state lies 58% on O, 19% on Hf, 14% on Si, 8% on Ba, with 52% in the two unmelted outer layers. A state's shares are as our DFT code divides it among the atoms, and another division would give other shares.\nEnergy to take in a cation from BaO (space group 225, relaxed in r²SCAN in VASP) and MgO (space group 225, relaxed in r²SCAN in VASP): −1.14 ± 0.03 eV. It includes what the fast quench leaves in the glass.\nr²SCAN's root mean square force on the melted atoms was 0.30 eV/Å before it relaxed them. The largest force left in a cell has a median of 0.09 eV/Å, and is at most 1.59.", "run_times": ["melt and quench of 2 cells with the learned potential PET-MAD, 64 runs (160 atoms): 1,938 to 5,224 s each on 4 vCPUs (AMD EPYC, Intel Xeon).", "r²SCAN relaxation in our DFT code, 127 runs (160 atoms): 118 to 1,087 s each on 16 vCPUs (AMD EPYC, Intel Xeon).", "HSE06 single point in our DFT code, 4 runs (160 atoms): 480 to 941 s each on 16 vCPUs (AMD EPYC, Intel Xeon)."]}